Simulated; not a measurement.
{"formula": "Sc2RhGe2", "space_group": "C2/m", "property": "optical response and colour of a metal", "method": {"name": "r²SCAN", "program": "dft", "known_error": "In our tests on 21 metals, its reflectance near 633 nm missed the measured one by 4 percentage points in the median, but by 19 to 28 in copper, TiN and AuAl₂, and in an earlier test by 38 in VN."}, "notes": ["The spectrum is that of independent particles, without local fields or spin–orbit coupling. The free electrons' damping isn't calculated, but taken as 0.1 eV. The transitions between bands are smeared by 0.1 eV, and their lifetimes, which would smooth peaks and dips, are left out.", "A reflectance is a flat surface's at normal incidence, and the colour is that of its mirror reflection in daylight. They and ε are means over polarisations. The film is free-standing and has that mean ε, and the sunlight is AM1.5G. The sphere is far smaller than the wavelength, and a value for a range is a mean over photon energy.", "The lowest plasmon is taken as the first energy at which ε₁ rises through zero with an ε₂ under 2, or under 5 if that zero is sharp. The strongest peak of energy loss can lie far higher. Over 8 eV ε₁ often grazes zero, so the plasmon can be many eV wide, and another zero could have counted. Its energy hasn't been tested against measurement."], "caution": "The crystal's structure or ground state is in some doubt; see the notes after the results.", "values": {"unscreened_plasma_energy_of_free_electrons_eV": 2.64, "least_unscreened_plasma_energy_over_polarisations_eV": 2.09, "polarisation_of_plasmon_and_onset": "in the direction in which the crystal conducts best", "lowest_plasmon_eV": 16.87, "interband_onset_eV": null, "reflectance_percent": {"450 nm": 45, "550 nm": 48, "633 nm": 48, "650 nm": 48}, "permittivity_at_633_nm": {"ε1": 4.6, "ε2": 17}, "interband_ε2": {"0.5 eV": 46, "0.75 eV": 31, "1 eV": 22, "1.25 eV": 25, "1.5 eV": 22, "2 eV": 17, "3 eV": 13, "5 eV": 10}, "colour_CIELAB": {"L*": 74, "a*": 0, "b*": 2, "C*": 2}, "sunlight_absorbed_by_an_opaque_piece_percent": 49, "daylight_through_a_10_nm_film_percent": 27, "width_of_hyperbolic_range_eV": 0.0, "absorption_of_a_small_sphere_in_water_um2_per_um3": {"400 to 700 nm": 15, "700 to 1350 nm": 5.5}, "mean_interband_ε2_from_800_to_2500_nm": 28}, "structure": {"cell": {"a": 10.203, "b": 4.088, "c": 9.667, "beta": 117.38}, "sites": [["Sc", "4i", 0.0052, 0, 0.3302], ["Sc", "4i", 0.179, 0, 0.1101], ["Rh", "4i", 0.2814, 0, 0.64], ["Ge", "4i", 0.3612, 0, 0.4269], ["Ge", "4i", 0.4715, 0, 0.1182]], "relaxed_in": "r²SCAN", "starting_structure": "a calculated one from the Alexandria database"}, "ground_state": {"method": "r²SCAN", "program": "dft", "energy_above_hull_meV_per_atom": 24, "magnetic_order": "none"}, "notes_on_the_results": {"notes": ["The free electrons' plasma energy is 2.64 eV (3.0 along b, 2.7 at 27° from a and 2.1 at 55° from c). The plasmon is given for light polarised in the direction in which the crystal conducts best. That polarisation's ε₁ first rises through zero at 0.84 eV, but with an ε₂ of 26 that is too damped to count as a plasmon. The lowest zero that is sharp, or has little loss, is the plasmon at 16.87 eV.", "For light polarised in the direction in which the crystal conducts best, the ε₂ of the transitions between bands is already over 1 at 0.3 eV, the lowest energy that is looked at, so no onset is given. A clear window, in which it stays under 1 just above the plasmon, is looked for only where the plasmon lies under 5 eV.", "At 633 nm, depending on the polarisation, the reflectance runs from 46 to 50%, a contrast of 3 points by the unrounded values.", "The absorption of a small sphere of it in water has no strong, clear peak between 0.5 and 5 eV, but rises to 48 μm² per μm³ by 5 eV. The sphere's plasmon needs ε₁ near −3.5 and a small ε₂.", "From 3.54 eV to 4.45 eV, ε₁ is negative for one polarisation and positive for another, and that is the widest of several such stretches. But to count as hyperbolic it has to be larger in size than ε₂ in both, and no such range is 0.05 eV wide. Within that stretch it comes nearest at 4.04 eV, where ε is −1.0 + 11i at 15° from c and 2.7 + 10i along b.", "The remaining notes are on the crystal's structure and ground state.", "Another structure of this formula, one from OQMD in space group P4/mbm, lies 13 meV per atom below the crystal."]}, "run_times": {"this_property": ["r²SCAN single point with independent-particle optics (10 atoms, 450 k-points, 151 bands, k·p interpolation between the k-points): 61 s on 16 vCPUs (AMD EPYC)."]}}